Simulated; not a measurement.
{"formula": "LaNbO4", "space_group": "I4_1/a", "property": "infrared spectrum", "method": {"name": "r²SCAN, from the harmonic vibrations at Γ and the Born charges", "program": "dft", "known_error": "In our tests of r²SCAN on 200 measured infrared and Raman lines of 41 crystals, half of the frequencies were within 1.6% and nine in ten within 7%, soft ones worst, but no intensity was compared with a measurement."}, "notes": ["By symmetry, the optical modes are 3Ag + 5Bg + 5Eg, seen in Raman spectra alone; 4Au + 4Eu, seen in infrared spectra alone; and 3Bu, seen in neither.", "The lines are at their harmonic, transverse frequencies. Stability away from Γ wasn't calculated. Only some are described one by one, mostly the strongest. Intensities are areas, averaged over directions and for a mole of the formula as it's written. A relative one has the largest as 100, and is null where symmetry forbids the line. Brackets give the direction of the field that is absorbed. Only the main shares of the kinetic energy are given. A line with no motion named may still stretch bonds.", "The remaining notes are on the crystal's structure and ground state.", "In a wide-gap oxide of Ti, V, Nb, Ta, Mo or W, the gap in r²SCAN is typically 0 to 15% below the measured edge of absorption, by our tests."], "values": {"infrared_active_lines": 8, "strongest_line_cm-1": 646, "its_intensity_km_per_mol": 3299, "total_intensity_km_per_mol": 6523, "highest_polar_longitudinal_frequency_cm-1": 822, "lines": [{"frequency_cm-1": 88, "symmetry": "Bg", "relative_intensity": null, "raman_active": true, "kinetic_energy": "Nb 65%, O 24%", "motion": "shifts NbO₄ groups"}, {"frequency_cm-1": 130, "symmetry": "Eu (⊥ c)", "relative_intensity": 10, "raman_active": false, "kinetic_energy": "O 90%"}, {"frequency_cm-1": 181, "symmetry": "Eu (⊥ c)", "relative_intensity": 14, "raman_active": false, "kinetic_energy": "La 46%, Nb 33%, O 21%"}, {"frequency_cm-1": 204, "symmetry": "Au (∥ c)", "relative_intensity": 11, "raman_active": false, "kinetic_energy": "O 88%", "motion": "bends NbO₄ groups"}, {"frequency_cm-1": 314, "symmetry": "Eu (⊥ c)", "relative_intensity": 15, "raman_active": false, "kinetic_energy": "O 91%", "motion": "stretches La–O"}, {"frequency_cm-1": 417, "symmetry": "Au (∥ c)", "relative_intensity": 9, "raman_active": false, "kinetic_energy": "O 95%", "motion": "bends NbO₄ groups"}, {"frequency_cm-1": 639, "symmetry": "Au (∥ c)", "relative_intensity": 37, "raman_active": false, "kinetic_energy": "O 84%, Nb 16%", "motion": "stretches Nb–O antisymmetrically"}, {"frequency_cm-1": 646, "symmetry": "Eu (⊥ c)", "relative_intensity": 100, "raman_active": false, "kinetic_energy": "O 76%, Nb 23%", "motion": "stretches Nb–O antisymmetrically"}, {"frequency_cm-1": 807, "symmetry": "Ag", "relative_intensity": null, "raman_active": true, "kinetic_energy": "O 100%", "motion": "stretches Nb–O symmetrically"}], "all_absorbing_lines_cm-1": [130, 150, 181, 204, 314, 417, 639, 646], "their_relative_intensities": [10, 2, 14, 11, 15, 9, 37, 100]}, "structure": {"origin_choice": 2, "cell": {"a": 5.406, "c": 11.625}, "sites": [["La", "4a", 0, 0.25, 0.125], ["Nb", "4b", 0, 0.25, 0.625], ["O", "16f", 0.1609, 0.0067, 0.7109]], "relaxed_in": "r²SCAN", "starting_structure": "a calculated one from the Materials Project"}, "ground_state": {"method": "r²SCAN", "program": "dft", "energy_above_hull_meV_per_atom": 0, "magnetic_order": "none"}, "notes_on_the_results": {"notes": ["The Born charges, as means over directions and each element's atoms, are 4.60 for La, 5.08 for Nb and −2.42 for O."]}, "run_times": {"this_property": ["r²SCAN DFPT Γ-point phonons, permittivity and Born charges with their ground state (12 atoms, 75 k-points): 65 s on 16 vCPUs (AMD EPYC)."]}}